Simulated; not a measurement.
{"step": "HCHO* → HCO* + H*", "covered_by": "chd*, 3 in the cell, or 1.9 a nm²", "abbreviations": {"chd": "1,3-cyclohexadiene, C6H8"}, "face": "Ru(0001)", "about": "Part of a network of reactions for the thermal atomic layer deposition of Ru on itself. The slab was cut from the crystal at rev-vdW-DF2's lattice (a = 2.711, c = 4.276 Å), and is 6.4 Å thick, with its lowest 50% of atoms held. In rev-vdW-DF2's tests of this slab with Cl, CO and an adatom, a finer k-mesh than the energies' moved an energy of adsorption by up to 0.01 eV (0.5%), a wider cell (where the site was the same) by 0.01 eV (0.6%), and more held layers by 0.07 eV (3.3%), where the percentages are of those energies' mean size.", "method": "Plane-wave PAW DFT in our DFT code. rev-vdW-DF2 made the structures and vibrations, from starts that learned potentials proposed, and r²SCAN+rVV10, optB88-vdW and RPBE are single points on those structures. optB88-vdW is close kin to rev-vdW-DF2, so their agreement shows little. RPBE has no dispersion, so it binds large fragments too weakly, to the slab and to each other. A star marks what is adsorbed. Energies are electronic, with no zero-point energy unless they say so. PET-MAD ran with D3 dispersion. The slab is Ru100, with its lowest 50 atoms held, in a cell of 1.59 nm² by 22.5 Å, with a dipole correction. Its k-mesh is 2×2 shifted for structures and 3×3 shifted for energies, which are extrapolated from a Gaussian smearing of 0.2 eV. Each energy had a search for lower electronic states. rev-vdW-DF2's also tested for a magnet, and the other methods have spin only where it found one. In a bond or a structure the slab's atoms are marked (s) and the layer's (l), and z is from the slab's highest atom under the layer alone. Atoms count as bonded within 1.22 times the sum of their covalent radii plus 0.1 Å, and hollows of different stacking aren't told apart. Wavenumbers are with the slab held still, so by the reduced mass the stretch of a bond to one of its atoms is too low, by up to about half where that atom is much the lighter. The layer is held still too, so the stretch of a heavy atom's bond to one of its light atoms can be several times too low. The layer's copies are spectators, and whatever the equation names is added to them. Every structure has that same count, which stay whole on the slab but are arranged anew, and its energy is taken against the layer alone, as its own search arranged it, which needn't be the lowest way. What is added can squeeze the spectators into the rest of a small cell, which can cost more than on a wide face at this coverage. Only a metal atom that is added, bare or in a complex, may bond to spectators, and not if one of its ligands is their like. Any other bond to one counts as another species, and so as another step. Whether such a layer would form, or last at a process's temperature, isn't tested here. Each reactant and product is at its lowest found, in a cell of its own with the whole layer.", "the_layer_alone_in_rev-vdW-DF2": {"copies_by_their_bonds": {"C to 1 Ru (×3); C to 2 Ru; H to 1 Ru": 3}}, "search": "The learned potential PET-MAD began 18 scans and 40 guesses with the bonds half made, tried tops in 64 further arrangements of the spectators, and refined the lowest. DFT tried 3 of its lowest paths, and a lower one may exist. Moves between sites, of the spectators too, are taken to be faster than the step.", "known_errors": ["Against 15 barriers of small molecules on Ru, Rh, Ir and NiAl, derived from measurements (three are those of functionals that match molecular beams, one of them RPBE), the mean absolute error was 0.41 eV (46% of the mean size) in rev-vdW-DF2, 0.50 (55%) in r²SCAN+rVV10, 0.35 (39%) in optB88-vdW and 0.16 (18%) in RPBE. On average rev-vdW-DF2 put the 7 from the gas 0.56 eV (77%) too low, the 5 splittings on the surface 0.29 eV (31%) too low and the 3 recombinations 0.28 eV (22%) too high. In rev-vdW-DF2, 29 differences between them of over 0.2 eV (0.87 on average) were 58% off, and 86% had the right sign. So rev-vdW-DF2 missed our pass mark (0.2 eV and 25%, with differences under 50% off and 85% right in sign). RPBE met it. Trends between faces are barely tested. No measured case had a halogen, a precursor or a large ligand, or was on Mo or a silicide.", "That check is of clean faces. Among spectators only two values were checked, water's binding among O on Ru and CO's barrier to burning among O on Rh (with 0.44 of a layer, against the measured 0.5), and the mean absolute error was 0.18 eV (20% of the mean size) in rev-vdW-DF2, 0.33 (37%) in r²SCAN+rVV10, 0.18 (21%) in optB88-vdW and 0.27 (30%) in RPBE. These are too few for a pass.", "A lower arrangement may exist. A fragment that is no step's reactant has seldom had such a start.", "Of 161 random states and tops on covered faces, a search twice as long from another seed found one lower by over 0.1 eV for 29 (18%), by 1.12 eV at most, and only a higher one for 25. It found one for 1 of the 2 that had none.", "In 14 random cases with no spin in the narrower cells, VASP's r²SCAN+rVV10 gave the saddles' heights over their two ends within 0.008 eV of this program's on average (1.0% of their mean size), and 0.04 eV at worst."], "outcome": "The top is a saddle that was converged on DFT's forces, with a negative curvature along its mode. DFT relaxations from its two sides gave the structures before and after it. Those could stop at 0.05 eV/Å, so either may be a shelf and no true minimum.", "top_above_the_reactants_eV": {"covered": {"rev-vdW-DF2": 0.07, "r²SCAN+rVV10": 0.02, "optB88-vdW": 0.16, "RPBE": 0.05, "range": "0.14 eV, of values near zero (0.14 eV without RPBE)"}, "clean": {"rev-vdW-DF2": 0.13, "r²SCAN+rVV10": 0.1, "optB88-vdW": 0.21, "RPBE": 0.14}}, "top_above_the_free_molecule_eV": {"covered": {"rev-vdW-DF2": -1.36, "r²SCAN+rVV10": -1.54, "optB88-vdW": -1.3, "RPBE": -0.46, "range": "1.08 eV, 93% of their mean size (0.24 eV without RPBE)", "signs": "agree"}, "clean": {"rev-vdW-DF2": -1.27, "r²SCAN+rVV10": -1.51, "optB88-vdW": -1.15, "RPBE": -0.45}}, "top_above_the_products_eV": {"covered": {"rev-vdW-DF2": 0.42, "r²SCAN+rVV10": 0.52, "optB88-vdW": 0.39, "RPBE": 0.52, "range": "0.13 eV, 28% of their mean size (0.13 eV without RPBE)"}, "clean": {"rev-vdW-DF2": 0.55, "r²SCAN+rVV10": 0.6, "optB88-vdW": 0.54, "RPBE": 0.51}}, "reaction_energy_eV": {"covered": {"rev-vdW-DF2": -0.35, "r²SCAN+rVV10": -0.5, "optB88-vdW": -0.23, "RPBE": -0.48, "range": "0.27 eV, 69% of their mean size (0.27 eV without RPBE)", "signs": "agree"}, "clean": {"rev-vdW-DF2": -0.42, "r²SCAN+rVV10": -0.5, "optB88-vdW": -0.33, "RPBE": -0.37}}, "rise_of_the_top_from_the_clean_face_eV": {"rev-vdW-DF2": -0.1, "r²SCAN+rVV10": -0.03, "optB88-vdW": -0.15, "RPBE": -0.01, "range": "0.14 eV, of values near zero (0.12 eV without RPBE)", "signs": "too near zero to tell"}, "rates": {"about": "By transition-state theory, at kT/h over the highest in free energy of the top and the two sides, with no tunnelling, diffusion or count of equivalent paths. Where two fragments meet, a constant is per site, and is to be multiplied by both coverages. The adsorbate's atoms vibrate harmonically on a rigid slab, with imaginary modes and those under 50 cm⁻¹ raised to that, which understates the entropy of what is loosely bound. They leave out the layer's own vibrations and the entropy of its arrangements.", "°C": [200, 300, 400], "forward": {"rev-vdW-DF2_zero_point_change_to_the_top_eV": -0.15, "rev-vdW-DF2_prefactor_over_the_top_at_300_°C_per_s": "1.3e+13", "log10_rate_constant_per_s": {"rev-vdW-DF2": [13.0, 13.1, 13.1], "r²SCAN+rVV10": [13.0, 13.1, 13.1], "optB88-vdW": [13.0, 13.0, 13.1], "RPBE": [13.0, 13.1, 13.1], "range": [0.0, 0.1, 0.0], "range_without_RPBE": [0.0, 0.1, 0.0]}}, "backward": {"rev-vdW-DF2_zero_point_change_to_the_top_eV": -0.01, "rev-vdW-DF2_prefactor_over_the_top_at_300_°C_per_s": "6.3e+12", "log10_rate_constant_per_s": {"rev-vdW-DF2": [7.5, 8.4, 9.1], "r²SCAN+rVV10": [5.9, 7.1, 8.0], "optB88-vdW": [8.7, 9.5, 10.0], "RPBE": [6.1, 7.3, 8.2], "range": [2.8, 2.4, 2.0], "range_without_RPBE": [2.8, 2.4, 2.0]}}, "from_the_gas": {"about": "Of an ideal gas that is trapped at every collision, and then either leaves or takes this step, on 15 sites a nm². It assumes a free way to where the path begins, which may be a ready hole in the layer, so the real chance may be orders of magnitude lower.", "collisions_per_site_and_s_at_10_Pa": [15000.0, 13000.0, 12000.0], "log10_chance_per_collision_if_the_way_in_is_free": {"rev-vdW-DF2": [0.0, 0.0, 0.0], "r²SCAN+rVV10": [0.0, 0.0, 0.0], "optB88-vdW": [0.0, 0.0, 0.0], "RPBE": [-0.1, -0.5, -0.8], "range": [0.1, 0.5, 0.8], "range_without_RPBE": [0.0, 0.0, 0.0]}}}, "in_rev-vdW-DF2": {"apart": {"HCHO*": "C to 1 Ru; O to 2 Ru", "HCO*": "C to 1 Ru; O to 1 Ru", "H*": "H to 3 Ru"}, "along_the_path": {"before": {"eV_against_the_top_on_the_structures_mesh": -0.12, "parting_C1–H2_Å": 1.2, "bonded": "C to 2 Ru; H to 1 Ru; O to 1 Ru"}, "top": {"eV_against_the_top_on_the_structures_mesh": 0.0, "parting_C1–H2_Å": 1.56, "bonded": "C to 2 Ru; H to 1 Ru; O to 1 Ru"}, "after": {"eV_against_the_top_on_the_structures_mesh": -0.56, "parting_C1–H2_Å": 2.98, "bonded": "C to 2 Ru; H to 3 Ru; O to 1 Ru"}}, "at_the_top": {"bonds_to_the_slab_Å": {"C1–Ru(s)": [2.17, 2.18], "H2–Ru(s)": [1.68], "O4–Ru(s)": [2.07]}, "own_bonds_Å": {"C1–H3": 1.11, "C1–O4": 1.33}, "bader_charge_e": -0.68, "bader_charges_e": {"C1": 0.39, "H2": -0.08, "H3": 0.04, "O4": -1.03}, "work_function_eV": {"the_layer_alone": 3.68, "with_it": 3.78}, "wavenumbers_cm-1": "706i 150 183 261 368 495 574 886 1116 1202 1806 2869", "to_the_nearest_spectators_Å": ["O4–H(l) 2.50", "O4–H(l) 2.99", "H3–H(l) 3.48"], "structure_Å": "C1 0.00 0.00 1.58; H2 -1.52 -0.33 1.62; H3 0.19 -0.66 2.46; O4 0.17 1.29 1.83; Ru(s) 1.30 -0.45 -0.09; Ru(s) -1.38 -0.42 -0.05; Ru(s) -0.05 1.96 -0.12; H(l) 0.32 3.72 2.39; H(l) 3.02 0.62 2.46; H(l) 1.72 -3.78 2.48"}}, "notes": ["Some of the clean face's values are from a cell of another width."], "doubts": ["The barrier to getting through the layer from the gas has no estimate here, and may be what limits this step.", "Some of these results are doubtful; see the notes after them."], "notes_on_the_results": {"doubts": ["In rev-vdW-DF2 1 of 4 starts of HCO* didn't stay as they were. The lowest of those became CO* + H*, 0.92 eV below the given state, which may be short-lived.", "In rev-vdW-DF2 2 of 5 starts of HCO* on the clean face didn't stay as they were. The lowest of those became CO* + H*, 1.00 eV below the given state, which may be short-lived."]}, "run_times": ["a search for a fragment's layers with the learned potential PET-MAD (226 atoms): 4,389 s on 16 vCPUs (AMD EPYC).", "anneals by molecular dynamics, and relaxations with a learned potential, and not DFT (142 atoms): 111 s on one shared H100.", "relaxations with a learned potential, and not DFT (142 atoms): 1 s on one shared H100.", "rev-vdW-DF2 relaxation of a slab in our DFT code, 4 runs (142 atoms): 220 to 379 s each on 16 vCPUs (AMD EPYC).", "rev-vdW-DF2 single point on a slab in our DFT code, with a search for lower electronic states, 4 runs (142 to 146 atoms): 122 to 1,234 s each on 16 vCPUs (AMD EPYC, Intel Xeon).", "a search for a fragment's poses with the learned potential PET-MAD (104 atoms): 192 s on 16 vCPUs (AMD EPYC).", "a search for a step's saddles with the learned potential PET-MAD, 2 runs (104 to 146 atoms): 1,540 to 1,720 s each on 16 vCPUs (Intel Xeon).", "a search for a fragment's poses among spectators with the learned potential PET-MAD (146 atoms): 802 s on 16 vCPUs (Intel Xeon).", "rev-vdW-DF2 search for a saddle and its ends in our DFT code, with the learned potential PET-MAD choosing the steps (146 atoms): 3,470 s on 16 vCPUs (Intel Xeon).", "r²SCAN+rVV10 single point on a slab in our DFT code, with a search for lower electronic states, 2 runs (142 to 146 atoms): 384 to 433 s each on 16 vCPUs (AMD EPYC, Intel Xeon).", "optB88-vdW single point on a slab in our DFT code, with a search for lower electronic states, 2 runs (142 to 146 atoms): 130 to 143 s each on 16 vCPUs (AMD EPYC, Intel Xeon).", "RPBE single point on a slab in our DFT code, with a search for lower electronic states, 2 runs (142 to 146 atoms): 170 to 302 s each on 16 vCPUs (Intel Xeon).", "rev-vdW-DF2 force constants of an adsorbate by finite differences in our DFT code (146 atoms): 920 s on 16 vCPUs (AMD EPYC)."]}